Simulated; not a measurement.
{"formula": "BPO4", "space_group": "I-4", "property": "relaxed structure and ground state", "method": {"name": "rev-vdW-DF2", "program": "VASP 6.6.1", "in_general": "The crystal is relaxed with density functional theory in VASP, a plane-wave PAW code, using rev-vdW-DF2, a nonlocal van der Waals functional, with spin. DFT starts from a learned potential's guess (PET-MAD or PET-OMat) where that lies near the starting structure, and from the starting structure too where the guess goes far. A few collinear magnetic orders are tried wherever a moment survives, and the relaxation keeps the starting symmetry unless such an order lowers it. All this is at 0 K, for perfectly ordered crystals, without zero-point energy, spin–orbit coupling or a Hubbard U. VASP gives the energies, forces and stresses, and our own optimiser moves the atoms and the cell, with the stress corrected for the finite cutoff."}, "structure": {"cell": {"a": 4.337, "c": 6.69}, "sites": [["B", "2a", 0, 0, 0], ["P", "2c", 0, 0.5, 0.25], ["O", "8g", 0.1457, 0.2408, 0.1231]], "relaxed_in": "rev-vdW-DF2", "starting_structure": "a measured one from the Crystallography Open Database", "before_relaxation": {"space_group": "I-4", "cell": {"a": 4.332, "c": 6.64}, "sites": [["B", "2a", 0, 0, 0], ["P", "2c", 0, 0.5, 0.25], ["O", "8g", 0.138, 0.24, 0.119]]}}, "values": {"volume_Å3_per_atom": 10.49, "density_g_per_cm3": 2.79, "formation_energy_eV_per_atom": -2.381, "band_gap_eV": 7.28, "least_direct_gap_eV": 7.58, "magnetic_order": "none"}, "measured": ["Measured at an unlisted temperature: a = 4.332 Å and c = 6.640 Å (Zeitschrift für Physikalische Chemie, Abteilung B: Chemie der Elementarprozesse, Aufbau der Materie 24, 215, 1934; COD 1010299). Cells that old were often given in kX units, and so may be 0.2% too short. The relaxed volume is 1.0% larger. In the measured cell, the relaxed fractional coordinates put every atom within 0.05 Å of its measured place."], "notes_on_the_results": {"notes": ["Relaxed BPO₄: space group I-4, 6 atoms in the primitive cell, 10.49 Å³ per atom, 2.79 g/cm³", "Neighbours: B has 4 O at 1.47 Å. P has 4 O at 1.54 Å. O has 1 B at 1.47 Å and 1 P at 1.54 Å (B–O–P 130°).", "Formation energy: −2.381 eV per atom, from α-rhombohedral B (space group R-3m), black P (space group Cmce; measured enthalpies start from red P or else from white P, which lies higher) and O₂ molecules.", "Magnetism: no moments survive from a start with parallel spins.", "Band gap (rev-vdW-DF2): 7.28 eV, indirect, from the zone-boundary point k = (0, 0, 1) to Γ. The least direct gap is 7.58 eV, at Γ. Here k is in the reciprocal axes of the conventional cell."]}, "run_times": {"this_calculation": ["VASP, rev-vdW-DF2 single point, 2 runs (6 atoms): 25 s (300 k-points) and 26 s (75 k-points, spin-polarised, light settings) on 16 vCPUs (AMD EPYC).", "The learned potential PET-OMat, finite-difference Hessian to precondition DFT's relaxation (6 atoms): 12 s on 4 vCPUs (AMD EPYC).", "VASP, rev-vdW-DF2 relaxation (6 atoms, 75 k-points, 3 steps): 34 s on 16 vCPUs (AMD EPYC).", "VASP, rev-vdW-DF2 single point with band energies (6 atoms, 144 k-points, bands at 169 k-points): 43 s on 16 vCPUs (AMD EPYC).", "Together these used 35 vCPU-minutes."]}}